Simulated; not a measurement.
{"film": "amorphous InGaZnO₄ of low density (5.24 g/cm³)", "defect": "an oxygen vacancy", "method": "Plane-wave PAW DFT in VASP 6.6.1, with the potentials In_d, Ga_d_GW, Zn, O and H, at 450 eV, in a periodic amorphous cell of about 72 metal atoms, made self-consistent at the one k-point (¼, ¼, ¼). Each run begins with a rough one in PBEsol, which in a charged cell gives a BRMIX warning, as it starts from neutral atoms. Every run is a single point at a structure that r²SCAN relaxed in our DFT code, in a cell that a learned potential had quenched. A defect's structure is a minimum from a search about one site. It needn't be the lowest there, nor its charge the stable one. The cell has one defect for about 100 O, and a uniform background cancels any charge. Its O are matched to the perfect film's by the least movement, which also names any vacant site, and a distance from the defect is from the nearest of that site and its H. The O K edge is the absorption of X-rays by one O's 1s electron, in the dipole approximation, as the mean of three polarisations. The cell is made self-consistent, without spin, with a whole 1s electron or half of one taken from that O and from the cell, in the meta-GGA r²SCAN or LAK. With that density held, the empty levels are found at four special k-points. A line's energy is its level, plus the cost in total energy of the whole hole in the same functional, plus one constant for each method, which puts crystalline ZnO's highest peak at 537.6 eV, the median of seven published spectra, which span 1.1 eV. Lines are Gaussians, 1 eV wide at half height, and there are no vibrations or excitations of a second electron. Everything is for 528 to 548 eV. The edge is where the cross-section first reaches 0.25 Mb, the mean energy is weighted by it, and a peak is a maximum that stands out by 3% of the highest. An initial-state shift is the depth of r²SCAN's 1s level with no hole, less the mean in the perfect cell. For that, the levels of the half of the atoms that lie furthest from the defect are aligned with the perfect cell's. The O is the hydroxyl's, or at a vacancy the one within 4 Å whose level the vacancy changes most, up or down. It's compared with the O at the same site of the perfect film. A film's spectrum would be the mean over all its O. In, Ga and Zn count as bonded to O within 2.65, 2.35 and 2.5 Å, and to H within 2.45, 2.2 and 2.25, and H to O within 1.3.", "film's_making": "The film is modelled by 8 cubic, periodic and stoichiometric cells of 168 atoms, with no surface and no hydrogen of their own. A learned potential cooled each from a melt, at 10 K/ps from 1,900 to 700 K, in a swollen box that it then released, which left it less dense, with wider voids. r²SCAN relaxed the cells to zero pressure, though a cube keeps a shear stress of about 1 GPa, and aged them: it put a vacancy (neutral, and +2) or a proton at each O, or a hydride beside each metal atom, relaxed, undid that and relaxed again, and kept any form that was over 0.04 eV lower with no O–O or metal–metal bond. A wider search can still find lower ones. A sputtered or ALD film isn't made so, and its structure may differ.", "known_errors": "At three sites in r²SCAN with a whole hole, a 3×3×3 mesh in place of the four k-points changed the cross-section by 1% on average, and moved the edge and peaks by at most 0.1 eV, though a faint peak can come or go. No larger cell was tried, and no second code has repeated a spectrum.", "lab_check": "Six measured peaks of crystalline β-Ga₂O₃, In₂O₃ and Mg(OH)₂ were compared with our nearest ones. On the scale that we had fixed beforehand, from the highest peaks of ZnO and MgO, r²SCAN's with a whole hole were 1.0 eV off on average, or 30% of the peaks' spacing, which misses our bar of 15%. That matched different peaks of MgO, so after seeing the spectra we set the scale here on ZnO alone. On it the miss is 0.5 eV (15%) with a whole hole in either functional, which is no fresh test. Half a hole does as well on the oxides, but gives no separate first peak in the hydroxide. The heights weren't checked, and we found no measured spectrum of a film like these or of a defect.", "series": "O K edges: oxygen vacancies in amorphous InGaZnO₄ of low density (5.24 g/cm³)", "cell": {"name": "cell 8, site 141", "atoms_with_no_defect": "In24 Ga24 Zn24 O96", "side_Å": 13.34, "film's_density_g/cm³": 5.24}, "charge": "0", "metals_about_the_vacant_site_in_the_perfect_film": "Ga2Zn", "atoms_within_4_Å_of_the_defect_or_described_below,_by_their_numbers_in_this_cell,_xyz_in_Å": "the vacant site: 0.00 0.00 0.00; Ga 46: -1.19 0.21 -0.80; Ga 33: 1.27 0.82 -0.40; Zn 63: 0.40 -1.41 1.62; O 72: -2.49 -0.29 0.40; O 95: 2.03 -1.63 0.69; O 114: -1.19 -0.73 -2.41; O 94: 2.42 0.02 -1.62; O 105: 1.02 2.55 -1.16; O 91: -1.82 1.86 -1.72; O 127: 2.59 1.63 0.69; O 149: -0.53 -0.61 3.05; Ga 38: -0.70 3.08 -0.92; In 23: 2.21 -2.02 -1.43; O 87: -1.17 3.00 0.88; O 160: -0.72 -3.04 1.37; Zn 52: -2.60 -2.20 0.77; O 85: 0.54 -3.48 -1.51", "O": "atom 95", "is": "the most changed O within 4 Å", "neighbours_(and_how_many_O_each_metal_has)": "Zn at 1.89 Å (3 O), In at 2.11 Å (5 O), In at 2.17 Å (5 O)", "from_the_defect_Å": 2.7, "in_the_perfect_film": "Zn at 1.95 Å (4 O), In at 2.08 Å (5 O), In at 2.13 Å (5 O)", "moved_from_there_Å": 0.07, "initial-state_shift_in_r²SCAN_eV": 0.04, "of_which_the_change_from_the_perfect_film_eV": 0.37, "absorption_in_the_perfect_film": {"cross-section_in_Mb_at_every_0.5_eV_from_528_eV": {"r²SCAN, whole hole": "0.00 0.00 0.00 0.00 0.00 0.03 0.11 0.30 0.52 0.77 0.96 1.08 1.05 0.83 0.67 0.63 0.69 0.72 0.65 0.58 0.54 0.52 0.48 0.47 0.47 0.45 0.42 0.36 0.33 0.34 0.36 0.39 0.40 0.39 0.38 0.38 0.36 0.35 0.37 0.42 0.48", "r²SCAN, half a hole": "0.00 0.00 0.00 0.00 0.02 0.07 0.17 0.29 0.43 0.63 0.94 1.22 1.12 0.91 0.80 0.83 0.91 0.90 0.83 0.75 0.69 0.65 0.63 0.62 0.60 0.58 0.50 0.42 0.40 0.41 0.44 0.45 0.45 0.45 0.44 0.41 0.39 0.39 0.43 0.51 0.51", "LAK, whole hole": "0.00 0.00 0.00 0.00 0.01 0.03 0.13 0.34 0.58 0.82 1.00 1.11 1.00 0.76 0.64 0.64 0.69 0.68 0.60 0.53 0.50 0.48 0.44 0.43 0.43 0.43 0.40 0.36 0.34 0.34 0.36 0.39 0.40 0.38 0.38 0.37 0.34 0.34 0.37 0.41 0.46"}, "peaks_in_eV_(and_Mb)": {"r²SCAN, whole hole": "533.7 (1.10), 536.4 (0.73), 543.8 (0.40)", "r²SCAN, half a hole": "533.6 (1.22), 536.1 (0.92), 544.2 (0.45)", "LAK, whole hole": "533.5 (1.11), 536.2 (0.70), 543.7 (0.40)"}, "edge_eV": {"r²SCAN, whole hole": 531.39, "r²SCAN, half a hole": 531.35, "LAK, whole hole": 531.31}, "mean_energy_eV": {"r²SCAN, whole hole": 538.27, "r²SCAN, half a hole": 538.42, "LAK, whole hole": 538.18}}, "absorption_with_the_defect": {"cross-section_in_Mb_at_every_0.5_eV_from_528_eV": {"r²SCAN, whole hole": "0.00 0.00 0.00 0.00 0.00 0.02 0.08 0.28 0.64 1.00 1.19 1.10 0.90 0.69 0.57 0.53 0.56 0.62 0.62 0.55 0.54 0.57 0.56 0.50 0.46 0.45 0.43 0.40 0.37 0.33 0.31 0.32 0.35 0.35 0.36 0.38 0.37 0.36 0.37 0.41 0.47", "r²SCAN, half a hole": "0.00 0.00 0.00 0.00 0.02 0.06 0.16 0.34 0.57 0.87 1.21 1.28 1.06 0.83 0.72 0.70 0.76 0.78 0.73 0.69 0.68 0.69 0.68 0.64 0.61 0.58 0.53 0.47 0.43 0.39 0.39 0.40 0.39 0.40 0.42 0.41 0.38 0.39 0.41 0.47 0.54", "LAK, whole hole": "0.00 0.00 0.00 0.00 0.00 0.03 0.11 0.33 0.70 1.06 1.19 1.08 0.86 0.65 0.55 0.53 0.56 0.60 0.57 0.51 0.51 0.53 0.51 0.46 0.42 0.42 0.42 0.40 0.37 0.34 0.32 0.33 0.34 0.35 0.36 0.37 0.35 0.34 0.37 0.40 0.45"}, "peaks_in_eV_(and_Mb)": {"r²SCAN, whole hole": "533.0 (1.19), 536.7 (0.63)", "r²SCAN, half a hole": "533.3 (1.30), 536.4 (0.79), 545.1 (0.43)", "LAK, whole hole": "533.0 (1.19), 536.5 (0.60)"}, "edge_eV": {"r²SCAN, whole hole": 531.45, "r²SCAN, half a hole": 531.28, "LAK, whole hole": 531.37}, "mean_energy_eV": {"r²SCAN, whole hole": 538.19, "r²SCAN, half a hole": 538.25, "LAK, whole hole": 538.1}}, "change_from_the_perfect_film_eV": {"edge": {"r²SCAN, whole hole": 0.06, "r²SCAN, half a hole": -0.07, "LAK, whole hole": 0.06}, "mean energy": {"r²SCAN, whole hole": -0.09, "r²SCAN, half a hole": -0.17, "LAK, whole hole": -0.09}}, "run_times": ["r²SCAN ground state, with core levels and field gradients, in VASP, 2 runs (167 to 168 atoms): 531 to 573 s each on 16 vCPUs (AMD EPYC).", "r²SCAN single point with a core hole, and its absorption at that density, in VASP, 2 runs (167 to 168 atoms): 1,707 to 2,741 s each on 16 vCPUs (AMD EPYC).", "r²SCAN single point with half a core hole, and its absorption at that density, in VASP, 2 runs (167 to 168 atoms): 1,844 to 2,089 s each on 16 vCPUs (Intel Xeon).", "LAK single point with a core hole, and its absorption at that density, in VASP, 2 runs (167 to 168 atoms): 2,937 to 4,342 s each on 16 vCPUs (AMD EPYC).", "LAK ground state, with core levels and field gradients, in VASP, 2 runs (167 to 168 atoms): 767 to 772 s each on 16 vCPUs (AMD EPYC, Intel Xeon)."]}